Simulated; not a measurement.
{"formula": "Hf2Ir3Pt3", "space_group": "Pmmm", "property": "Bader charges", "method": {"name": "r²SCAN, with Bader's analysis of the density", "program": "our DFT code", "known_error": "In our tests on over 100 crystals, our DFT code's and VASP's mean charges of an element differed by 0.01 e in the median, and by about 0.3 e at most, in perchlorates, where our DFT code's match a calculation with all the electrons."}, "notes": ["A Bader charge is not an oxidation state: in a salt it's usually smaller, and in an alloy it also counts how the atoms share the space.", "Our own script averages the atoms' charges, and gives any maximum of the density on a bond between two like atoms of a non-metal or metalloid to those atoms.", "Electrons between the atoms, as in an electride, count as an atom's unless the density has a maximum there.", "The values leave out spin–orbit coupling."], "structure": {"cell": {"a": 3.967, "b": 4.016, "c": 7.845}, "sites": [["Hf", "2q", 0, 0, 0.2465], ["Ir", "1b", 0.5, 0, 0], ["Ir", "1d", 0.5, 0, 0.5], ["Ir", "1e", 0, 0.5, 0], ["Pt", "1g", 0, 0.5, 0.5], ["Pt", "2t", 0.5, 0.5, 0.2482]], "relaxed_in": "r²SCAN", "starting_structure": "a calculated one from the Alexandria database"}, "values": {"mean_charges_e": {"Hf": 1.94, "Ir": -0.61, "Pt": -0.69}, "mean_basin_volumes_Å3": {"Hf": 11.1, "Ir": 17.1, "Pt": 17.2}}, "ground_state": {"method": "r²SCAN", "program": "our DFT code", "energy_above_hull_meV_per_atom": 17, "magnetic_order": "none"}, "run_times": {"this_property": ["Our DFT code, r²SCAN single point with Bader charges (8 atoms, 700 k-points): 40 s on 4 vCPUs (AMD EPYC)."]}}